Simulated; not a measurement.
{"formula": "CoAlF5", "space_group": "C2/m", "property": "surface energy and band edges", "of": {"face": "(1 1 -1)", "termination": "half a plane of F, with F at 0.63 Å and CoAlF2 at 1.53 Å beneath it as cut"}, "method": {"name": "r²SCAN+U (U = 2.3 eV on Co) on a slab", "program": "dft"}, "notes": ["The cut leaves half of one plane on each side, and a face that ends in a whole plane can have very different values.", "The cut breaks 7.5 Co–F (2.17 Å) and 3.8 Al–F (1.77 Å) bonds per nm², for the two new faces together.", "In the slab, the orbitals that have a U started from the crystal's own filling. The free atoms were slightly shaken. The outer ions' other fillings weren't searched, and one may lie lower.", "The slab is bare and stoichiometric. A learned potential (PET-OMat) chose its cut and starting positions, from which r²SCAN+U relaxed it.", "The remaining notes are on the crystal's structure and ground state.", "The crystal's structure is within 0.1 Å of space group Immm.", "In our tests on five chlorides and bromides, the gap in r²SCAN with a U was up to 1.5 eV too narrow. We have tested no fluoride, whose gap may be several eV too narrow.", "r²SCAN+U can choose the wrong magnetic order, or give one to a crystal that really has none.", "With a U, an order of the d orbitals can distort a crystal far more than it really does."], "caution": "Some of these results are doubtful; see the notes after them.", "structure": {"cell": {"a": 8.196, "b": 6.183, "c": 3.532, "beta": 114.7}, "sites": [["Co", "2a", 0, 0, 0], ["Al", "2d", 0, 0.5, 0.5], ["F", "2b", 0, 0.5, 0], ["F", "4h", 0, 0.2049, 0.5], ["F", "4i", 0.2604, 0, 0.2678]], "relaxed_in": "r²SCAN+U (U = 2.3 eV on Co)", "starting_structure": "a calculated one from the Materials Project", "slab": {"atoms": 56, "thickness_A": 12.3, "surface_cell": {"a": 5.13, "b": 10.34, "gamma": 92.6}}}, "values": {"surface_energy_J_per_m2": null, "ionisation_energy_eV": null, "electron_affinity_eV": null}, "ground_state": {"method": "r²SCAN+U", "program": "dft", "energy_above_hull_meV_per_atom": 54, "magnetic_order": "antiferromagnetic"}, "notes_on_the_results": {"notes": ["The slab, or the cell that it's set against, may not have kept the crystal's state of spins and orbitals. So its figures are unreliable, and none is given as a value.", "The remaining notes are on the crystal's structure and ground state.", "The crystal's relaxation began in space group Immm with 7 atoms in the primitive cell, and didn't keep that symmetry.", "Another structure of this formula, one built by analogy in space group Cmcm, lies 14 meV per atom below the crystal."], "on_the_method": {"known_error": "None applies, since it gives no value."}}, "run_times": {"this_property": ["The learned potential PET-OMat, first guess at the structure, which DFT may not use (14 atoms): 10 s on 4 vCPUs (AMD EPYC).", "The learned potential PET-OMat, screening and relaxations of candidate slabs, 4 runs: from 82 s (at most 96 atoms, 1 face) to 11 min (at most 96 atoms, 13 faces) on 16 vCPUs (AMD EPYC), summing to 21 min.", "r²SCAN+U relaxation in a fixed cell, 6 runs (spin-polarised): from 15 s (14 atoms, 64 k-points, 5 steps) to 12 min (56 atoms, 6 k-points, cell with vacuum, 8 steps) on 16 vCPUs, summing to 32 min.", "r²SCAN+U single point, 3 runs (14 atoms, spin-polarised): from 19 s to 40 s (both of those: 72 k-points) on 4 vCPUs (Intel Xeon), summing to 88 s.", "r²SCAN+U single point, 4 runs (spin-polarised, cell with vacuum): from 25 s (42 atoms, 12 k-points) to 5.2 min (70 atoms, 12 k-points) on 16 vCPUs, summing to 7.0 min.", "r²SCAN+U single point with band energies, 2 runs (14 atoms, bands at 1 k-point, spin-polarised): 13 s (45 k-points) and 14 s (48 k-points) on 4 vCPUs (Intel Xeon).", "HSE06 single point with band energies (14 atoms, 45 k-points, bands at 1 k-point, spin-polarised): 16 s on 16 vCPUs (AMD EPYC).", "Together these used 16 vCPU-hours.", "These runs were for 3 cuts of its faces together."]}}